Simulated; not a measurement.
{"formula": "SiH3I", "space_group": "P2_1/c", "property": "electric field gradients and quadrupole couplings", "method": {"name": "r²SCAN+rVV10", "program": "dft", "known_error": "In our tests on 74 crystals, 83 quadrupole couplings of various elements lay typically 10% from the measured ones, and within 25% four times in five, though small ones can be far off."}, "notes": ["The gradients are for atoms at rest. Vzz is the tensor's principal value of largest size. A coupling is the size of eQVzz/h, for the isotope's tabulated quadrupole moment Q (Stone, IAEA, INDC(NDS)-0833, 2021). A site's number counts its element's sites in the structure's order.", "Spin–orbit coupling is left out, which can move the gradients at and beside I. In our tests it moved some heavy elements' by next to nothing, and Bi's in Bi₂Se₃ by over half.", "Our tests had no ²H.", "The remaining notes are on the crystal's structure and ground state.", "In a crystal of molecules, the gap in r²SCAN+rVV10 was typically 35 to 45% narrower than by G₀W₀ in our tests.", "With spin–orbit coupling a gap in r²SCAN+rVV10 is usually too narrow, so it needn't be nearer the real one than the gap without."], "structure": {"cell": {"a": 4.474, "b": 8.256, "c": 10.521, "beta": 102.49}, "sites": [["Si", "4e", 0.0598, 0.0721, 0.2932], ["H", "4e", 0.0869, 0.0375, 0.6275], ["H", "4e", 0.1669, 0.6673, 0.3003], ["H", "4e", 0.2785, 0.5138, 0.7301], ["I", "4e", 0.3659, 0.2292, 0.9435]], "relaxed_in": "r²SCAN+rVV10", "starting_structure": "a measured one from the Crystallography Open Database"}, "values": {"sites": {"Si": {"Vzz_1e21_V_per_m2": 8.25, "asymmetry": 0.02}, "H1": {"Vzz_1e21_V_per_m2": 1.39, "asymmetry": 0.01, "isotope": "2H", "quadrupole_coupling_size_MHz": 0.096, "highest_NQR_line_MHz": 0.072}, "H2": {"Vzz_1e21_V_per_m2": 1.41, "asymmetry": 0.02, "isotope": "2H", "quadrupole_coupling_size_MHz": 0.098, "highest_NQR_line_MHz": 0.074}, "H3": {"Vzz_1e21_V_per_m2": 1.39, "asymmetry": 0.01, "isotope": "2H", "quadrupole_coupling_size_MHz": 0.096, "highest_NQR_line_MHz": 0.072}, "I": {"Vzz_1e21_V_per_m2": 64.9, "asymmetry": 0.1, "Vzz_axis": "towards a neighbouring Si", "isotope": "127I", "quadrupole_coupling_size_MHz": 1080, "highest_NQR_line_MHz": 323}}}, "ground_state": {"method": "r²SCAN+rVV10", "program": "dft", "energy_above_hull_meV_per_atom": 0, "magnetic_order": "none"}, "notes_on_the_results": {"notes": ["Among the atoms of I, Vzz lies along 2 different directions.", "By Löwdin's projections, I's p orbital along the axis of Vzz holds 1.40 electrons, and the two across it 1.91 each on average. These counts move charge from anions to cations, so they compare only between sites with like neighbours, and to about 0.03 electron. In our tests such counts followed large changes of a gradient, but not always those of about 10%."]}, "run_times": {"this_property": ["r²SCAN+rVV10 single point with electric field gradients (20 atoms, 108 k-points): 8 s on 16 vCPUs (AMD EPYC).", "r²SCAN+rVV10 single point (20 atoms, 108 k-points): 13 s on 16 vCPUs (AMD EPYC).", "Together these used 5.6 vCPU-minutes."]}}